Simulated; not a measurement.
{"formula": "AgMg2InSe4", "space_group": "Cm", "property": "surface energy and band edges", "of": {"face": "(1 1 0)", "terminations": ["half a plane of Se, with Ag at 0.29 Å beneath it as cut", "half a plane of Se, with Mg at 0.77 Å and Se at 1.06 Å beneath it as cut"]}, "method": {"name": "r²SCAN+rVV10 on a slab", "program": "dft"}, "notes": ["The cut leaves half of one plane on each side, and a face that ends in a whole plane can have very different values.", "The cut breaks 4.7 Mg–Se (2.52 to 2.62 Å), 2.8 Ag–Se (2.62 to 2.73 Å) and 1.9 In–Se (2.64 Å) bonds per nm², for the two new faces together.", "The slab's two sides differ, so its energy and stress are their means, and any pair of numbers is in the order of the terminations.", "The slab is bare and stoichiometric. A learned potential (PET-OMat) chose its cut.", "The remaining notes are on the crystal's structure and ground state.", "r²SCAN+rVV10 puts Cu's and Ag's filled d levels too high, so such a compound's gap is typically 0.6 to 1.1 eV too narrow, and can close."], "caution": "Some of these results are doubtful; see the notes after them.", "structure": {"cell": {"a": 15.444, "b": 4.238, "c": 7.34, "beta": 117.11}, "sites": [["Ag", "2a", 0, 0, 0], ["Mg", "2a", 0.2277, 0, 0.5757], ["Mg", "2a", 0.7388, 0, 0.0929], ["In", "2a", 0.4761, 0, 0.52], ["Se", "2a", 0.1876, 0, 0.2022], ["Se", "2a", 0.413, 0, 0.7843], ["Se", "2a", 0.6687, 0, 0.6945], ["Se", "2a", 0.9296, 0, 0.2799]], "relaxed_in": "r²SCAN+rVV10", "starting_structure": "a calculated one, made by putting other elements into a structure from the Materials Project or the Crystallography Open Database and relaxing it with the learned potential PET-OMat", "slab": {"atoms": 80, "thickness_A": 20.2, "surface_cell": {"a": 8.01, "b": 13.28, "gamma": 96.7}}}, "values": {"mean_surface_energy_J_per_m2": null, "ionisation_energy_eV": null, "electron_affinity_eV": null}, "ground_state": {"method": "r²SCAN+rVV10", "program": "dft", "energy_above_hull_meV_per_atom": 36, "magnetic_order": "none"}, "notes_on_the_results": {"notes": ["As cut, the slab has an electric field inside, from a polar cut or from charge that passes between its sides, and it wasn't relaxed. Another termination of this face needn't have one. Such a field tilts a slab's levels, and makes its energy depend on its thickness. So its figures are unreliable, and none is given as a value."], "on_the_method": {"known_error": "None applies, since it gives no value."}}, "run_times": {"this_property": ["The learned potential PET-OMat, first guess at the structure, which DFT may not use (8 atoms): 10 s on 4 vCPUs (AMD EPYC).", "The learned potential PET-OMat, screening and relaxations of candidate slabs, 6 runs (at most 128 atoms): from 32 s (1 face) to 4.6 min (14 faces) on 16 vCPUs, summing to 9.0 min.", "r²SCAN+rVV10 single point, 20 runs: from 12 s (24 atoms, 6 k-points, cell with vacuum) to 4.3 min (80 atoms, 35 k-points, cell with vacuum) on 16 vCPUs, summing to 23 min.", "r²SCAN+rVV10 single point, 4 runs: from 14 s (16 atoms, 8 k-points, cell with vacuum) to 88 s (40 atoms, 12 k-points, cell with vacuum) on 4 vCPUs (AMD EPYC), summing to 2.3 min.", "r²SCAN+rVV10 single point, 4 runs: from 25 s (8 atoms, 168 k-points) to 52 s (16 atoms, 96 k-points) on 4 vCPUs, summing to 2.5 min.", "r²SCAN+rVV10 single point, 2 runs (16 atoms): 13 s (28 k-points, cell with vacuum) and 66 s (560 k-points) on 16 vCPUs.", "r²SCAN+rVV10 relaxation in a fixed cell, 2 runs (16 atoms, 18 k-points, cell with vacuum, 7 steps): 69 s to 2.5 min each on 4 vCPUs (Intel Xeon).", "r²SCAN+rVV10 relaxation in a fixed cell, 5 runs (cell with vacuum): from 37 s (24 atoms, 18 k-points, 6 steps) to 75 s (64 atoms, 6 k-points, 6 steps) on 16 vCPUs (AMD EPYC), summing to 4.5 min.", "r²SCAN+rVV10 relaxation in a fixed cell (40 atoms, 6 k-points, cell with vacuum, 7 steps): 22 s on one H100 GPU.", "r²SCAN+rVV10 single point with band energies, 4 runs (cell with vacuum): from 53 s (24 atoms, 28 k-points, bands at 32 k-points) to 3.8 min (64 atoms, 12 k-points, bands at 17 k-points) on 16 vCPUs (AMD EPYC), summing to 7.0 min.", "r²SCAN+rVV10 single point with band energies, 2 runs (8 atoms, bands at 1 k-point): 13 s (80 k-points) and 16 s (108 k-points) on 4 vCPUs (AMD EPYC).", "HSE06 single point with band energies (8 atoms, 80 k-points, bands at 1 k-point): 19 s on 16 vCPUs (AMD EPYC).", "HSE06 single point, 4 runs (cell with vacuum): from 35 s (16 atoms, 8 k-points) to 4.4 min (40 atoms, 6 k-points) on 16 vCPUs (AMD EPYC), summing to 7.3 min.", "Together these used 15 vCPU-hours and 22 s of an H100.", "These runs were for 7 cuts of its faces together."]}}